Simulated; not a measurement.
{"formula": "Mn3AlC2", "space_group": "P6_3/mmc", "property": "plasma frequency and Fermi velocity", "method": {"name": "r²SCAN", "program": "The DFT code and BoltzTraP2 26.3.1", "known_error": "In our tests on 28 metals, its plasma frequencies missed the measured ones by 13% in the median and were mostly too high, most of all in the magnets Fe and FeSn, at 1.7 and 2.6 times the measured."}, "notes": ["BoltzTraP2 interpolated the bands from 1467 irreducible k-points. The sums over the Fermi surface are at 300 K, without spin–orbit coupling. The plasma frequency is Drude's, unscreened. All electrons are taken to have one mean free path λ, which isn't calculated. Correlations that make electrons heavier are left out.", "These are the figures of the magnetic order that is given, and can change much with that order.", "The remaining notes are on the crystal's structure and ground state.", "r²SCAN can give a metal moments that are too large, or that the real one lacks, and can choose the wrong order."], "caution": "The crystal's structure or ground state is in some doubt; see the notes after the results.", "values": {"plasma_frequency_eV": 2.89, "rms_fermi_velocity_1e5_m_per_s": 4.39, "resistivity_times_mean_free_path_1e-16_ohm_m2": 27.5, "lowest_plasma_frequency_eV": 0.75, "highest_plasma_frequency_eV": 3.5, "resistivity_times_mean_free_path_along_best_axis_1e-16_ohm_m2": 18.8, "resistivity_times_mean_free_path_along_worst_axis_1e-16_ohm_m2": 326}, "structure": {"cell": {"a": 2.909, "c": 17.196}, "sites": [["Mn", "2a", 0, 0, 0], ["Mn", "4f", "1/3", "2/3", 0.1267], ["Al", "2b", 0, 0, 0.25], ["C", "4f", "1/3", "2/3", 0.5719]], "relaxed_in": "r²SCAN", "starting_structure": "a calculated one from the Open Quantum Materials Database"}, "ground_state": {"method": "r²SCAN", "program": "dft", "energy_above_hull_meV_per_atom": 50, "magnetic_order": "antiferromagnetic"}, "notes_on_the_results": {"notes": ["The plasma frequency is 3.50 eV in the ab plane and 0.75 along c, with a root mean square of 2.89. On their own k-mesh, these sums have 0.17 states per eV and atom at the Fermi level.", "The resistivity times λ is 18.8 × 10⁻¹⁶ Ω m² in the ab plane and 326 along c, with a harmonic mean of 27.5.", "The remaining notes are on the crystal's structure and ground state.", "Against the structure on which the magnetic orders were first compared, the lowest one's relaxation strains the crystal by up to 1.1% and shifts atoms by up to 0.05 Å."]}, "run_times": {"this_property": ["r²SCAN single point with band energies, 8 runs (12 atoms, 867 k-points, spin-polarised): from 10 s (bands at 81 k-points) to 74 s (bands at 320 k-points) on 16 vCPUs, summing to 3.9 min.", "BoltzTraP2, band interpolation and Boltzmann transport, 4 runs (12 atoms, 6 bands): from 7 s (81 irreducible k-points) to 16 s (1,467 irreducible k-points) on 4 vCPUs (AMD EPYC), summing to 38 s.", "Together these used 64 vCPU-minutes."]}}